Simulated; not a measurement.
{"property": "XPS core-level shifts at a defect", "host": "wurtzite GaN", "formula": "GaN", "space_group": "P6_3mc", "defect": "As on a site of Ga", "symbol": "As_Ga(0)", "charge": 0, "series": ["Core-level shifts of As in wurtzite GaN", "Core-level shifts of the host's atoms around a guest on a site of Ga in wurtzite GaN"], "method": "Every value is calculated by DFT, and not measured, in the plane-wave PAW program VASP 6.6.1. The cell has 156 sites, on a lattice from r²SCAN in our DFT code, with one mean-value k-point, a cutoff of 410 eV, a finer grid for the density than usual and the PAW files As_GW, Ga_d_GW and N. The start is the lowest state of this charge in an earlier search of many sites, shapes and spins, in r²SCAN and HSE06. Its relaxation is in the meta-GGA r²SCAN, as a closed shell. That state's bonds, charges and core levels are used to choose at most three atoms, within 5.5 Å of the defect. On that structure, r²SCAN, the screened hybrid HSE06 and the GGA PBEsol give each one's binding energy as the difference of two total energies (ΔSCF), without and with a whole core hole. Its electron leaves the cell, the valence electrons relax, and the atoms and the other core electrons are held. The hole has no spin, and there is no spin–orbit coupling. Such an energy holds a constant of the PAW file, so only its shift is given, from a reference in the same supercell. Our own code aligns each cell with the perfect one by its far atoms' core levels, and takes out the potential of a charged defect's images, as Kumagai and Oba's point charges (Phys. Rev. B 89, 195205) in the crystal's calculated static permittivity. Bader charges are from critic2, with the smooth valence density summed in the whole density's basins, so they can differ from all-electron ones. The warm-ups start from neutral atoms' density, which in a charged cell draws a harmless warning from VASP's mixer (BRMIX).", "definitions": "A positive shift is to a higher binding energy. It's that between two peaks of one sample, with one Fermi level, in the limit of few defects. A defect that moves the Fermi level also moves all the peaks together, which isn't counted. A charged defect's own potential is counted, with no screening by free carriers or by a nearby defect of the other sign. The initial-state part is from the Kohn–Sham core level in the ground state, and the screening part is the rest, which is negative where the electrons screen the hole better than at the reference. The final state is the one that an SCF with a closed shell reached, and there are no satellites, widths or intensities. Few atoms lie beside a dilute defect, so a shift doesn't show that its peak could be seen. A small v is a vacancy.", "lab_check": "This method missed its lab check, whose mark was a mean miss of 25%. On 36 shifts of a host's atom with one or two known bonds changed, r²SCAN's mean miss was 0.63 eV, or 56% of the measured shifts' mean size (59% in HSE06 and 52% in PBEsol). Of the 34 that were measured at 0.3 eV or more, it gave 33 the right sign and 1 almost no shift, but it gave the smaller shift of Si–H in silicon the wrong sign. All are lines of O, C, Si, Ge or As, so no metal's line was checked, and none was measured at a lone defect in a bulk crystal. They are of the same bond at a surface, at an interface or in a film, where its strain, screening and charge differ. Our shift was too large in 13 of the 14 where our defect was charged (mostly O–H), and too small in 15 of the 22 where it was neutral. On 6 shifts between two forms of a guest, mostly in heavily doped or implanted samples, r²SCAN's mean miss was 2.55 eV (89%), with every sign right. Most of that miss is from two shifts in SiO₂ between forms of opposite charge, which it made about 2.5 times too large.", "known_error": "In our tests in r²SCAN, a cell about twice as large moved 35 shifts at 16 charged defects by a mean 0.02 eV (1.5% of their mean size) and at most 0.08, and 12 shifts at 6 neutral ones by a mean 0.04 eV (6%) and at most 0.15, at a deep defect in silicon. A cutoff of 600 eV with harder PAW files for the light elements moved 20 shifts by a mean 0.01 eV (0.7%). Like atoms' core levels in the perfect cells differ by up to 0.04 eV, and mostly by under 0.01, so a shift of under 0.1 eV means little. Searching 47 defects again, with three times the random moves, found a state that was over 0.1 eV lower at 5 of their 154 stable charges (3%), all in oxides.", "notes": ["This PAW file for As freezes the shallow 3d shell that holds the hole, which can put its shifts off, above all beside O or F. "], "lines": [{"line": "As 3d", "atom": "As1", "which": "the defect's own As", "neighbours_in_r²SCAN": "3 N at 1.93 Å", "Bader_charge_in_r²SCAN_e": 1.3, "against": "the line of As_Ga(+2) in the same crystal", "shift_eV": {"r²SCAN": -2.29, "HSE06": -2.25, "PBEsol": -2.17}, "agreement_between_methods": "The three methods agree on the sign. They span 0.12 eV, or 5% of their mean size.", "parts_in_r²SCAN_eV": {"initial_state": -2.52, "screening": 0.23}, "alignment_and_images_included_in_r²SCAN_eV": -0.64, "reference_sites_in_r²SCAN": [{"neighbours": "4 N at 1.83 to 1.84 Å", "Bader_charge_e": 2.1}]}, {"line": "N 1s", "atom": "N2", "which": "the N whose bonds the defect changes most, or one of several such, which is on or near a site of its own, 1.9 Å from the nearest part of the defect", "neighbours_in_r²SCAN": "1 As at 1.93 Å and 3 Ga at 1.96 to 2.00 Å", "Bader_charge_in_r²SCAN_e": -1.53, "against": "the line of N in the perfect crystal", "shift_eV": {"r²SCAN": 0.45, "HSE06": 0.47, "PBEsol": 0.39}, "agreement_between_methods": "The three methods agree on the sign. They span 0.08 eV, or 18% of their mean size.", "parts_in_r²SCAN_eV": {"initial_state": 0.69, "screening": -0.24}, "alignment_and_images_included_in_r²SCAN_eV": 0.04, "reference_sites_in_r²SCAN": [{"neighbours": "4 Ga at 1.95 Å", "Bader_charge_e": -1.61}]}, {"line": "N 1s", "atom": "N5", "which": "of the N at and around the defect, the one with the largest initial-state shift, which is on or near a site of its own, 2.7 Å from the nearest part of the defect", "neighbours_in_r²SCAN": "4 Ga at 1.87 to 2.21 Å", "Bader_charge_in_r²SCAN_e": -1.61, "against": "the line of N in the perfect crystal", "shift_eV": {"r²SCAN": -1.46, "HSE06": -1.51, "PBEsol": -1.34}, "agreement_between_methods": "The three methods agree on the sign. They span 0.17 eV, or 12% of their mean size.", "parts_in_r²SCAN_eV": {"initial_state": -1.36, "screening": -0.1}, "alignment_and_images_included_in_r²SCAN_eV": 0.04, "reference_sites_in_r²SCAN": [{"neighbours": "4 Ga at 1.95 Å", "Bader_charge_e": -1.61}]}], "structure_in_r²SCAN": {"shape": "One As lies on a 4-fold site of Ga, with 3 N at 1.93 Å. Of the host's other atoms, these have drawn together: Ga–N from 3.23 to 2.21 Å.", "largest_force_eV_per_Å": 0.02, "triplet_above_the_closed_shell_at_this_structure_and_k_point_eV": 2.08, "nearest_and_most_shifted_atoms": {"columns": "atom, x, y and z (Å from the defect's middle), Bader charge (e), and initial-state shift (eV; As 3d, Ga 2p and N 1s) from its own site in the perfect crystal, or for one of the defect's own atoms from its reference", "rows": ["As1 0.000 0.000 0.000 +1.30 -2.52", "N2 1.540 0.887 -0.756 -1.53 +0.69", "N3 -1.538 0.886 -0.761 -1.53 +0.68", "N4 0.003 -1.775 -0.762 -1.53 +0.67", "N5 0.007 0.001 2.732 -1.61 -1.36", "Ga6 -1.575 2.749 -0.032 +1.61 +0.27", "Ga7 -1.588 -2.742 -0.037 +1.61 +0.27", "Ga8 -3.171 -0.011 -0.036 +1.61 +0.28", "Ga9 1.582 2.749 -0.026 +1.61 +0.27", "Ga10 1.592 -2.742 -0.030 +1.61 +0.27", "Ga11 3.175 -0.007 -0.028 +1.61 +0.28", "Ga12 -1.617 0.936 2.666 +1.61 -0.26", "Ga13 0.005 -1.873 2.666 +1.61 -0.26", "Ga14 1.630 0.936 2.670 +1.61 -0.27", "Ga15 1.591 0.920 -2.713 +1.62 +0.15", "Ga16 -1.591 0.913 -2.717 +1.62 +0.15", "Ga17 0.004 0.000 4.940 +1.67 -0.47", "N18 -1.693 0.977 4.617 -1.62 -0.56", "N19 0.006 -1.959 4.617 -1.62 -0.56", "N20 1.703 0.979 4.620 -1.62 -0.56"]}, "references": {"As_Ga(+2)": "One As lies on a 4-fold site of Ga, with 4 N at 1.83 to 1.84 Å."}, "primitive_cell_Å": ["3.1839 0.0000 0.0000", "-1.5920 2.7574 0.0000", "0.0000 0.0000 5.1846"], "supercell_matrix": [[3, -1, 1], [-2, -3, 2], [1, -2, -2]], "nearest_image_Å": 12.6}, "run_times": ["r²SCAN relaxation in VASP, with core levels and a triplet's single point, 2 runs (156 atoms): 820 to 1,886 s each on 16 vCPUs (AMD EPYC, Intel Xeon).", "r²SCAN relaxation of the perfect cell in VASP, with core levels (156 atoms): 701 s on 16 vCPUs (AMD EPYC).", "r²SCAN single point in VASP, and its Bader charges in critic2, 3 runs (156 atoms): 484 to 605 s each on 16 vCPUs (AMD EPYC, Intel Xeon).", "r²SCAN single points without a core hole and with each, in VASP, from a semilocal warm-up, 3 runs (156 atoms): 970 to 1,622 s each on 16 vCPUs (AMD EPYC, Intel Xeon).", "HSE06 single point without a core hole, in VASP, from a semilocal warm-up, 3 runs (156 atoms): 2,065 to 3,015 s each on 16 vCPUs (AMD EPYC).", "HSE06 single point with a core hole, in VASP, from a semilocal warm-up, 5 runs (156 atoms): 1,604 to 3,628 s each on 16 vCPUs (AMD EPYC, Intel Xeon).", "PBEsol single points without a core hole and with each, in VASP, from a semilocal warm-up, 3 runs (156 atoms): 443 to 670 s each on 16 vCPUs (AMD EPYC, Intel Xeon).", "PBEsol single point without a core hole, in VASP, from a semilocal warm-up (156 atoms): 181 s on 16 vCPUs (Intel Xeon)."]}